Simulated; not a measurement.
{"formula": "Ti5S8", "space_group": "C2/m", "property": "relaxed structure and formation energy", "method": {"name": "r²SCAN", "program": "dft", "known_error": "On compounds other than oxides and halides in our tests, it missed measured formation enthalpies by 0.06 eV per atom and volumes by 1.6% on average. Its competing phases and elements may have used any of our builds. Put on one zero, their energies agreed within 0.13 meV per atom in nine of ten, but about one magnetic run in fifty ended in another state."}, "notes": ["A learned potential took the relaxation's first steps, and DFT finished it. No distortion of lower symmetry was looked for, except any that an order of spins or orbitals brings, so the crystal may be unstable against one.", "The hull is built from a list of measured and predicted phases of these elements, in the same method. Most of those were relaxed by a learned potential and then loosely by DFT, which in a few left the potential's cell as it was.", "In our tests the cohesive energies of 22 transition metals missed by 0.4 eV per atom on average, and a compound carries its elements' errors in proportion.", "The states at the Fermi level are averaged over about 0.1 eV.", "A label such as Ti1 counts that element's sites, in the structure's order.", "The formation energy is relative to ω-Ti (lower in r²SCAN than its usual form) and orthorhombic S₈.", "The relaxed crystal is itself among the listed phases, one from the Materials Project."], "caution": "Some of these results are doubtful; see the notes after them.", "structure": {"cell": {"a": 11.538, "b": 6.882, "c": 8.232, "beta": 133.81}, "sites": [["Ti", "2a", 0, 0, 0], ["Ti", "4h", 0, 0.2644, 0.5], ["Ti", "4i", 0.2559, 0, 0.0108], ["S", "4i", 0.0352, 0, 0.3304], ["S", "4i", 0.4587, 0, 0.6671], ["S", "8j", 0.2082, 0.2491, 0.1697]], "relaxed_in": "r²SCAN", "before_relaxation": {"source": "a calculated one from the Materials Project", "space_group": "C2/m", "cell": {"a": 11.552, "b": 6.878, "c": 8.24, "beta": 133.89}, "sites": [["Ti", "2a", 0, 0, 0], ["Ti", "4h", 0, 0.2642, 0.5], ["Ti", "4i", 0.2556, 0, 0.0103], ["S", "4i", 0.0361, 0, 0.3311], ["S", "4i", 0.459, 0, 0.6672], ["S", "8j", 0.2081, 0.2496, 0.1695]]}}, "values": {"formation_energy_eV_per_atom": -1.606, "energy_above_hull_meV_per_atom": 2, "cohesive_energy_eV_per_atom": 5.23, "band_gap_eV": 0.0, "states_at_fermi_level_per_eV_per_atom": 0.39, "unenhanced_sommerfeld_coefficient_mJ_per_K2_per_mol_of_atoms": 0.93, "density_g_per_cm3": 3.49, "volume_Å3_per_atom": 18.14, "magnetic_order": "antiferromagnetic", "kind_of_order_is_decided_in_this_method": false, "net_moment_μB_per_formula_unit": 0.0, "dimensions_of_bonding": 3, "is_polar": false, "nearest_neighbours_Å": {"Ti–S": 2.38}, "neighbours": {"Ti1": "6 S (4 at 2.45 and 2 at 2.46 Å) and 2 Ti at 2.89 Å [TiS₆ octahedron]", "Ti2": "6 S (2 at 2.38, 2 at 2.46 and 2 at 2.49 Å) [TiS₆ octahedron, angles 86 to 94°]", "Ti3": "6 S at 2.41 to 2.49 Å and 1 Ti at 2.89 Å [TiS₆ octahedron]", "S1": "4 Ti (1 at 2.46, 1 at 2.47 and 2 at 2.49 Å)", "S2": "3 Ti (2 at 2.38 and 1 at 2.41 Å)", "S3": "4 Ti at 2.44 to 2.49 Å"}, "lowest_mixture_of_other_formulas": [{"formula": "Ti2S3", "space_group": "Cc", "share_of_atoms": 0.513, "formation_energy_eV_per_atom": -1.641, "structure_is_by_analogy": true}, {"formula": "Ti7S12", "space_group": "P-1", "share_of_atoms": 0.487, "formation_energy_eV_per_atom": -1.574, "structure_is_from": "the Materials Project"}], "energy_above_that_mixture_meV_per_atom": 2}, "notes_on_the_results": {"notes": ["Through its 6 S, Ti1 shares faces with 2 Ti, and corners with 12 Ti (Ti–S–Ti 130 to 131°). Through its 6 S, Ti2 shares edges with 6 Ti, and corners with 4 Ti (Ti–S–Ti 131°). Through its 6 S, Ti3 shares a face with 1 Ti, edges with 6 Ti, and corners with 2 Ti (Ti–S–Ti 130°).", "Learned potentials relaxed some other structures of this formula and put them higher, and DFT didn't calculate them, so one may still be lower. The nearest are in space groups Pm and Cm, and are estimated to lie about 25 and 30 meV per atom higher.", "The magnetic order is undecided, since the lowest states are too close to rank with confidence. Only some starts reach its moments, and DFT often gives such a metal moments that the real one lacks, so this one's may not be real."]}, "run_times": {"relaxation_and_ground_state": ["The learned potential PET-MAD, first guess at the structure, which DFT may not use (13 atoms): 33 s on 4 vCPUs (AMD EPYC).", "r²SCAN single point, 6 runs (13 atoms): from 11 s (135 k-points, light settings) to 19 s (45 k-points, spin-polarised) on 4 vCPUs (AMD EPYC), summing to 88 s.", "r²SCAN single point, 12 runs: from 7 s (13 atoms, 135 k-points, spin-polarised, light settings) to 38 s (26 atoms, 180 k-points, spin-polarised) on 16 vCPUs (AMD EPYC), summing to 3.3 min.", "r²SCAN relaxation (13 atoms, 180 k-points, 5 steps): 9 s on 16 vCPUs (AMD EPYC).", "r²SCAN single point with band energies (26 atoms, 180 k-points, bands at 144 k-points, spin-polarised): 71 s on 16 vCPUs (AMD EPYC).", "Together these used 83 vCPU-minutes."]}}